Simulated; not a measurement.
{"material": "amorphous SiO₂/largely crystalline HfO₂ with an oxide layer of 50% Al and 50% Sc", "family": "dipole layers between amorphous silica and largely crystalline hafnia", "design": {"dopant": "Sc", "codopant": "Al", "share": 50}, "added_cations_1e14_per_cm2": {"Al": 3.63, "Sc": 3.63}, "method": "Learned potentials made this structure. NEP89 quenched the two films, and PET-MAD relaxed them, and then, with every mass set to 25 u, melted the middle of the stack at 5000 K, held it at 3200 K for 4.5 ps, cooled it to 1400 K in 9 ps and then to 100 K, and relaxed it. r²SCAN at 500 eV (PAW, Γ point, dipole correction) then relaxed it for up to 12 steps, towards 0.12 eV/Å. Atoms tagged 0 stayed where the potentials put them, and those tagged 2 moved as one body. The undoped stacks' and crystalline oxides' values were calculated beforehand in the DFT code, with the same PAW files. A threshold shift is the vacuum step of a blank, which is the same stack with a layer of HfO₂, less this stack's.", "check_against_measurements": "This method missed its check: for six elements, differences between mean shifts were 0.32 V off, where 0.25 was allowed and predicting no change gives 0.44. That supports a large change's direction, and not its size. The other quantities are unchecked. Measured with Al alone, in other stacks: +40 mV for each 10¹⁴/cm² (Suarez-Segovia et al., IEEE Electron Device Letters), and +0.12 V for 0.56 nm of its oxide (Zheng et al., IEEE Transactions on Electron Devices, 2022). Measured with Sc alone, in other stacks: −0.05 V for a whole film of its oxide, with fixed charge taken out (Adachi et al., ECS Transactions 11(4), 157, 2007).", "limits": "There is no silicon channel, gate metal or fixed charge, and the layer was put at the interface by hand. The potentials have no explicit long-range electrostatics. PET-MAD's energies favour large dipoles more than r²SCAN's do, so it probably exaggerates differences between layers. The slab's free faces can set its gap. The melt's height is fixed by an assumed volume for each oxide, which the added thickness mostly repeats.", "note": "This is one small glass. Its step scatters from glass to glass by 0.6 to 1.2 V, depending on the layer, so only the mean of many is a prediction. A state's shares are as the DFT code divides it among the atoms, and another division would give other shares.", "zero_of_the_shifts": "The blank only adds HfO₂ to HfO₂, which should shift nothing, yet its vacuum step lies 0.26 ± 0.05 V from that of the stack with no layer, for an unknown cause. So the zero of these shifts is unsure by about that much, and those from the blank were mostly more negative than the measured ones. This layer's mean shift is negative from the blank and positive from the stack with no layer, so the calculation doesn't show which way it moves a threshold.", "threshold_shift_of_all_cells_V": {"mean": -0.108, "standard_error": 0.071, "cells": 127, "mean_from_the_stack_with_no_layer": 0.156}, "r2SCAN": {"vacuum_step_hafnia_less_silica_eV": -0.949, "slab_gap_eV": 4.089, "highest_filled_state_shares": {"Si": 0.0, "O": 0.95, "Hf": 0.05, "Sc": 0.0, "Al": 0.0}, "lowest_empty_state_shares": {"Si": 0.02, "O": 0.21, "Hf": 0.08, "Sc": 0.68, "Al": 0.0}, "threshold_shift_V": -1.133, "largest_force_left_eV_per_angstrom": 0.063, "dopants": {"Al": {"effective_coordination_number": 3.88, "oxygen_bond_angstrom": 1.754, "share_of_its_oxygens_on_Si": 0.44, "share_of_its_oxygens_on_Hf": 0.69}, "Sc": {"effective_coordination_number": 3.85, "oxygen_bond_angstrom": 2.016, "share_of_its_oxygens_on_Si": 0.5, "share_of_its_oxygens_on_Hf": 0.56}}, "Si_O_Si_bridges": 38, "oxygens_on_one_Si": 20, "O_O_bonds": 0}, "structure_from_the_learned_potentials": {"cell_angstrom": [10.5, 10.5, 29.0], "elements": "Si Si Si O O Si O Si O O O O O Si O Si O Si O O O Si O O Si O O O O O Si Si Si O Si Si O Si O O O O Si O Si O O O O O Si Si O O O Si Si O O O Si O O Si O O O O O O O O Hf O O O Hf O O O O O O O O O O O Hf Hf O O O O Hf O Hf Hf Hf Hf Hf O O O O Hf O Hf O Hf Hf O O O O Hf O O Hf O Hf Hf Hf O O Hf Hf O Hf Hf O O O O Hf O O O O O O O O O O O O Sc O O O Al O Al O Sc Sc Al O Al O O O Sc", "tags": "10000010011110101010001000001111110011000001101000111111111011110110100012221221221222211111122111212121121212221121112221122111221221211122122111111111111111111111", "positions_angstrom": [[4.453, 4.892, 14.152], [4.351, 6.326, 8.998], [2.448, 8.462, 8.149], [2.838, 4.144, 6.309], [7.627, 9.33, 5.451], [5.653, 1.527, 7.898], [5.155, 0.782, 9.212], [7.677, 0.293, 6.146], [6.146, 0.677, 6.579], [10.439, 4.759, 13.147], [8.045, 4.993, 12.058], [4.244, 6.128, 10.577], [3.883, 6.392, 14.335], [7.079, 5.138, 6.251], [9.238, 2.612, 12.389], [1.261, 4.443, 6.559], [2.074, 4.394, 10.535], [0.442, 7.311, 6.5], [4.881, 9.172, 10.708], [1.574, 8.473, 6.766], [0.241, 3.421, 5.758], [9.214, 2.897, 6.074], [6.7, 7.231, 12.681], [8.537, 1.519, 5.415], [8.112, 7.9, 6.081], [5.745, 7.101, 8.84], [7.882, 7.853, 7.702], [10.353, 6.924, 7.95], [9.986, 4.199, 10.43], [0.415, 0.198, 11.109], [9.779, 7.422, 9.421], [9.476, 10.2, 10.577], [7.221, 5.814, 13.168], [0.093, 6.904, 10.747], [7.291, 6.694, 8.691], [4.309, 4.074, 6.988], [8.665, 9.514, 11.816], [1.393, 7.736, 11.23], [3.362, 9.729, 8.497], [4.557, 2.524, 7.3], [8.149, 4.062, 5.69], [8.451, 0.153, 7.563], [8.473, 1.536, 8.432], [9.719, 9.042, 9.461], [4.111, 10.246, 9.836], [7.405, 5.312, 7.843], [1.872, 8.302, 9.776], [3.285, 7.091, 8.063], [7.002, 2.208, 8.502], [9.685, 7.836, 5.647], [7.975, 10.074, 17.028], [9.43, 4.152, 11.968], [8.316, 6.815, 9.901], [3.511, 4.126, 12.909], [2.08, 2.439, 14.52], [2.92, 2.514, 13.151], [1.556, 1.266, 10.784], [8.814, 1.011, 9.917], [1.672, 2.197, 12.152], [4.376, 4.826, 8.422], [4.803, 0.244, 13.858], [8.144, 6.046, 14.528], [1.092, 2.211, 9.576], [0.874, 3.834, 9.664], [0.984, 4.418, 8.178], [2.978, 0.576, 10.647], [6.358, 10.427, 17.455], [9.368, 2.627, 7.672], [10.313, 0.264, 14.176], [7.318, 6.586, 5.517], [1.026, 5.926, 5.921], [5.529, 4.662, 6.062], [3.519, 5.974, 16.819], [3.804, 6.391, 21.763], [6.291, 1.145, 23.522], [3.804, 9.89, 21.764], [7.25, 3.049, 19.474], [6.334, 6.391, 21.565], [1.086, 6.387, 21.586], [0.02, 4.741, 19.925], [6.29, 4.642, 23.519], [3.492, 1.137, 23.582], [3.764, 1.792, 17.233], [8.731, 8.139, 23.585], [1.046, 4.638, 23.542], [6.291, 8.147, 23.515], [9.06, 2.884, 21.77], [8.601, 0.924, 16.45], [4.112, 2.777, 19.09], [7.476, 6.899, 16.399], [5.09, 4.448, 19.891], [3.075, 4.282, 17.899], [7.552, 7.216, 18.357], [6.333, 9.898, 21.561], [2.343, 6.388, 23.165], [2.021, 8.828, 19.359], [0.155, 9.645, 19.177], [2.393, 3.073, 16.446], [10.178, 1.136, 22.065], [6.588, 10.172, 19.557], [7.584, 9.889, 23.15], [5.591, 6.257, 16.959], [1.088, 9.889, 21.584], [0.444, 7.567, 14.91], [8.995, 3.04, 18.382], [2.342, 2.886, 23.165], [9.173, 5.885, 16.836], [10.175, 4.636, 22.068], [1.054, 6.624, 17.881], [7.584, 6.389, 23.152], [2.343, 9.888, 23.166], [9.06, 9.887, 21.768], [10.161, 7.824, 19.918], [10.357, 1.026, 19.929], [6.335, 2.887, 21.562], [0.489, 2.821, 19.396], [0.712, 2.375, 17.319], [5.03, 1.088, 19.877], [7.583, 2.885, 23.151], [3.491, 8.138, 23.582], [4.922, 4.64, 22.046], [2.554, 7.936, 14.051], [5.898, 6.389, 19.273], [1.088, 2.882, 21.583], [3.806, 2.889, 21.766], [10.235, 5.282, 15.1], [1.918, 6.967, 19.608], [4.141, 4.17, 15.539], [4.921, 8.142, 22.044], [4.923, 1.14, 22.045], [2.329, 2.255, 19.462], [1.047, 8.14, 23.542], [8.73, 4.635, 23.583], [5.961, 4.866, 13.643], [10.176, 8.138, 22.067], [2.697, 7.784, 16.115], [0.296, 9.356, 17.253], [3.736, 6.592, 18.761], [1.047, 1.14, 23.542], [8.733, 1.135, 23.584], [6.062, 2.683, 17.898], [9.061, 6.388, 21.773], [3.49, 4.64, 23.58], [5.538, 8.256, 19.916], [4.13, 1.512, 13.005], [3.644, 9.554, 13.986], [2.352, 6.758, 12.174], [6.545, 8.929, 11.758], [5.297, 0.95, 15.192], [1.096, 8.691, 12.543], [6.072, 10.163, 13.098], [9.469, 2.366, 16.837], [9.691, 3.327, 15.362], [5.44, 1.363, 16.83], [7.608, 5.058, 19.565], [9.243, 6.086, 18.955], [10.459, 2.143, 13.783], [0.999, 7.915, 16.643], [7.964, 8.805, 15.977], [3.088, 5.302, 11.497], [8.465, 9.696, 18.546], [7.675, 1.209, 20.017], [1.596, 4.976, 15.773], [9.852, 9.102, 13.614]]}, "structure_after_r2SCAN": {"cell_angstrom": [10.5, 10.5, 29.0], "elements": "Si Si Si O O Si O Si O O O O O Si O Si O Si O O O Si O O Si O O O O O Si Si Si O Si Si O Si O O O O Si O Si O O O O O Si Si O O O Si Si O O O Si O O Si O O O O O O O O Hf O O O Hf O O O O O O O O O O O Hf Hf O O O O Hf O Hf Hf Hf Hf Hf O O O O Hf O Hf O Hf Hf O O O O Hf O O Hf O Hf Hf Hf O O Hf Hf O Hf Hf O O O O Hf O O O O O O O O O O O O Sc O O O Al O Al O Sc Sc Al O Al O O O Sc", "tags": "10000010011110101010001000001111110011000001101000111111111011110110100012221221221222211111122111212121121212221121112221122111221221211122122111111111111111111111", "positions_angstrom": [[4.477, 4.999, 14.122], [4.351, 6.326, 8.998], [2.448, 8.462, 8.149], [2.838, 4.144, 6.309], [7.627, 9.33, 5.451], [5.653, 1.527, 7.898], [5.159, 0.782, 9.212], [7.677, 0.293, 6.146], [6.146, 0.677, 6.579], [10.466, 4.852, 13.106], [8.061, 5.028, 12.055], [4.244, 6.141, 10.574], [3.91, 6.503, 14.26], [7.079, 5.138, 6.251], [9.28, 2.662, 12.4], [1.261, 4.443, 6.559], [2.074, 4.422, 10.535], [0.442, 7.311, 6.5], [4.868, 9.184, 10.712], [1.574, 8.473, 6.766], [0.241, 3.421, 5.758], [9.214, 2.897, 6.074], [6.702, 7.286, 12.58], [8.537, 1.519, 5.415], [8.112, 7.9, 6.081], [5.745, 7.101, 8.84], [7.882, 7.853, 7.702], [10.353, 6.924, 7.95], [9.987, 4.213, 10.414], [0.423, 0.228, 11.101], [9.776, 7.434, 9.418], [9.485, 10.225, 10.586], [7.243, 5.9, 13.131], [0.089, 6.924, 10.744], [7.291, 6.694, 8.691], [4.309, 4.074, 6.988], [8.675, 9.562, 11.834], [1.376, 7.77, 11.222], [3.362, 9.729, 8.497], [4.557, 2.524, 7.3], [8.149, 4.062, 5.69], [8.451, 0.153, 7.563], [8.473, 1.536, 8.432], [9.704, 9.057, 9.474], [4.104, 10.254, 9.835], [7.405, 5.312, 7.843], [1.853, 8.319, 9.757], [3.285, 7.091, 8.063], [7.002, 2.208, 8.502], [9.685, 7.836, 5.647], [8.002, 10.252, 16.976], [9.453, 4.201, 11.962], [8.323, 6.811, 9.89], [3.525, 4.206, 12.898], [2.103, 2.546, 14.508], [2.938, 2.598, 13.135], [1.569, 1.292, 10.793], [8.818, 1.03, 9.918], [1.694, 2.242, 12.144], [4.376, 4.826, 8.422], [4.799, 0.338, 13.84], [8.178, 6.225, 14.457], [1.117, 2.227, 9.572], [0.881, 3.845, 9.667], [0.984, 4.418, 8.178], [2.979, 0.579, 10.653], [6.389, 10.589, 17.408], [9.368, 2.627, 7.672], [10.396, 0.307, 14.162], [7.318, 6.586, 5.517], [1.026, 5.926, 5.921], [5.529, 4.662, 6.062], [3.555, 6.126, 16.782], [3.813, 6.586, 21.718], [6.3, 1.339, 23.477], [3.813, 10.085, 21.72], [7.25, 3.229, 19.44], [6.342, 6.586, 21.52], [1.095, 6.582, 21.542], [0.031, 4.942, 19.878], [6.299, 4.837, 23.475], [3.5, 1.332, 23.538], [3.769, 1.944, 17.212], [8.74, 8.334, 23.541], [1.054, 4.832, 23.498], [6.3, 8.342, 23.47], [9.069, 3.079, 21.726], [8.618, 1.104, 16.389], [4.122, 2.962, 19.053], [7.501, 7.069, 16.352], [5.106, 4.636, 19.846], [3.102, 4.449, 17.85], [7.572, 7.421, 18.294], [6.342, 10.093, 21.516], [2.352, 6.583, 23.121], [2.057, 8.977, 19.346], [0.203, 9.827, 19.133], [2.395, 3.211, 16.428], [10.187, 1.33, 22.021], [6.618, 10.353, 19.516], [7.593, 10.084, 23.105], [5.625, 6.414, 16.891], [1.096, 10.084, 21.54], [0.447, 7.671, 14.893], [8.992, 3.225, 18.35], [2.351, 3.081, 23.121], [9.183, 6.043, 16.783], [10.184, 4.83, 22.023], [1.082, 6.786, 17.84], [7.592, 6.583, 23.108], [2.351, 10.083, 23.122], [9.069, 10.082, 21.724], [10.18, 8.012, 19.862], [10.376, 1.21, 19.885], [6.344, 3.082, 21.518], [0.486, 3.006, 19.36], [0.704, 2.542, 17.291], [5.05, 1.273, 19.834], [7.592, 3.08, 23.107], [3.5, 8.333, 23.537], [4.931, 4.835, 22.002], [2.563, 8.032, 13.998], [5.922, 6.582, 19.221], [1.097, 3.077, 21.539], [3.815, 3.084, 21.722], [10.259, 5.419, 15.056], [1.941, 7.122, 19.572], [4.159, 4.292, 15.512], [4.93, 8.337, 21.999], [4.932, 1.335, 22.001], [2.33, 2.453, 19.394], [1.056, 8.334, 23.498], [8.738, 4.83, 23.539], [5.992, 4.956, 13.635], [10.185, 8.333, 22.023], [2.714, 7.911, 16.049], [0.374, 9.524, 17.219], [3.768, 6.767, 18.706], [1.056, 1.335, 23.498], [8.742, 1.33, 23.54], [6.073, 2.835, 17.856], [9.07, 6.582, 21.729], [3.499, 4.834, 23.536], [5.566, 8.445, 19.866], [4.158, 1.612, 12.973], [3.629, 9.662, 13.925], [2.351, 6.812, 12.152], [6.548, 9.018, 11.748], [5.254, 1.043, 15.186], [1.07, 8.729, 12.523], [6.079, 10.238, 13.106], [9.467, 2.548, 16.812], [9.702, 3.471, 15.326], [5.437, 1.507, 16.805], [7.618, 5.25, 19.497], [9.265, 6.274, 18.892], [10.479, 2.202, 13.812], [1.029, 8.063, 16.603], [8.022, 8.981, 15.921], [3.07, 5.349, 11.493], [8.507, 9.891, 18.491], [7.685, 1.396, 19.983], [1.608, 5.108, 15.733], [9.828, 9.165, 13.642]]}, "run_times": ["melt and quench of 2 cells with the learned potential PET-MAD, 64 runs (164 atoms): 2,060 to 5,225 s each on 4 vCPUs (AMD EPYC, Intel Xeon).", "r²SCAN relaxation, 128 runs (164 atoms): 98 to 963 s each on 16 vCPUs (AMD EPYC, Intel Xeon).", "HSE06 single point, 4 runs (164 atoms): 377 to 1,376 s each on 16 vCPUs (AMD EPYC, Intel Xeon)."]}